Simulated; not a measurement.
{"formula": "TlFe2S2", "space_group": "Cmcm", "property": "band gap and magnetic moments under pressure", "method": {"name": "r²SCAN, from cells of slightly less and more volume with the shape and atoms relaxed, at 0 K", "program": "dft", "known_error": "In our tests of r²SCAN on nine mostly stiff crystals without moments, the gap's dE/d ln V was on average 1.0 eV from the measured one and its dE/dP 7 meV per GPa, though a soft crystal's error per GPa can be many times that, and those tests say nothing of a magnet's slopes."}, "notes": ["The slopes leave out spin–orbit coupling, which can change them.", "The remaining notes are on the crystal's structure and ground state.", "In square sheets of Fe in tetrahedra, r²SCAN gives moments that are too large, and often a gap. Real crystals with such sheets are mostly metals, with smaller moments or, as in FeSe and LiFeAs, no magnetic order.", "r²SCAN can choose the wrong magnetic order, or give one to a crystal that really has none.", "r²SCAN puts the magnetic metals Cr, Fe and Co too low in energy beside many of their compounds, so this crystal's energy above the hull may be too high."], "caution": "Some of these results are doubtful; see the notes after them.", "values": {"gap_slope_with_pressure_meV_per_GPa": -7.3, "gap_slope_with_log_volume_eV": 0.33, "least_direct_gap_slope_with_log_volume_eV": 1.4, "log_moment_slope_with_log_volume": 0.22, "hydrostatic_bulk_modulus_GPa": 45.8}, "structure": {"cell": {"a": 5.352, "b": 13.773, "c": 5.327}, "sites": [["Tl", "4c", 0, 0.2444, 0.25], ["Fe", "8e", 0.2325, 0, 0], ["S", "4c", 0, 0.5935, 0.25], ["S", "4c", 0, 0.8894, 0.25]], "relaxed_in": "r²SCAN", "starting_structure": "a calculated one from the Materials Project"}, "ground_state": {"method": "r²SCAN", "program": "dft", "energy_above_hull_meV_per_atom": 19, "band_gap_eV": 0.26, "band_gap_with_spin_orbit_eV": 0.21, "magnetic_order": "antiferromagnetic", "kind_of_order_is_decided_in_this_method": false}, "notes_on_the_results": {"notes": ["With 1% less and more volume (steps of 0.01 in ln V), and the shape and atoms relaxed, in the same magnetic order, the pressure changes by +0.47 and −0.44 GPa, which is a bulk modulus of 45.8 GPa. Each 1% of volume changes a by 0.25%, b by 0.52% and c by 0.23%.", "The r²SCAN gap changes by −3 meV when squeezed and by +3 meV when stretched, so dE/d ln V is 0.33 eV and dE/dP is −7.3 meV per GPa.", "The least direct gap changes by −14 meV when squeezed and by +15 meV when stretched, so its dE/d ln V is 1.40 eV and its dE/dP is −30.6 meV per GPa.", "The integral of the spin density's size, which is 1.32 μB per atom, changes by −0.23% when squeezed and by +0.22% when stretched, so d ln m/d ln V is 0.22.", "A slope of under 1 eV in the volume is within the method's error, so even its sign is unsure.", "The remaining notes are on the crystal's structure and ground state.", "The crystal's relaxation began in space group I4/mmm with 5 atoms in the primitive cell, and didn't keep that symmetry.", "The magnetic order is undecided, since the states that were compared may fill their orbitals differently.", "Against the structure on which the magnetic orders were first compared, the lowest one's relaxation strains the crystal by up to 2.0% and shifts atoms by up to 0.16 Å."]}, "run_times": {"this_property": ["r²SCAN relaxation in a fixed cell, 7 runs (20 atoms, 96 k-points, spin-polarised): from 19 s (1 step) to 50 s (6 steps) on 16 vCPUs (AMD EPYC), summing to 4.1 min.", "r²SCAN single point with band energies, 3 runs (20 atoms, 96 k-points, bands at 97 k-points, spin-polarised): 39 to 42 s each on 16 vCPUs (AMD EPYC), summing to 2.0 min.", "Together these used 98 vCPU-minutes."]}}